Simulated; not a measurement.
{"formula": "CaGa2Se4", "space_group": "Fddd", "property": "point defect", "of": {"defect": "Li on Ca's site", "site": ["Ca", "16g", 0.125, 0.125, 0.3729]}, "method": {"name": "DD-RSH-CAM supercell at one k-point, with the atoms held where r²SCAN left them after a search in PBEsol, and corrected for its size", "program": "VASP 6.6.1, with our DFT code for the band gap and the permittivities, and pydefect 0.10.1 for the correction", "known_error": "Four deep acceptors' levels were 0.4 to 1.2 eV deeper than measured."}, "notes": ["The remaining notes are on the crystal's structure and ground state.", "The gap in r²SCAN is typically 20 to 30% too narrow, by our tests."], "caution": "Some of these results are doubtful; see the notes after them.", "values": {"stable_charges": null, "transition_levels": null}, "structure": {"origin_choice": 2, "cell": {"a": 12.737, "b": 21.107, "c": 21.213}, "sites": [["Ca", "8a", 0.125, 0.125, 0.125], ["Ca", "8b", 0.125, 0.125, 0.625], ["Ca", "16g", 0.125, 0.125, 0.3729], ["Ga", "32h", 0.0848, 0.3044, 0.2497], ["Ga", "32h", 0.1237, 0.2612, 0.7506], ["Se", "32h", 0.0021, 0.0932, 0.2486], ["Se", "32h", 0.016, 0.083, 0.7514], ["Se", "32h", -0.0016, 0.2502, 0.1631], ["Se", "32h", 0.0016, 0.2501, 0.6636]], "relaxed_in": "r²SCAN", "starting_structure": "a measured one from the Crystallography Open Database"}, "ground_state": {"method": "r²SCAN", "program": "our DFT code", "energy_above_hull_meV_per_atom": 0, "magnetic_order": "none"}, "notes_on_the_results": {"notes": ["Charges from +1 to −1 were calculated, in a supercell of 56 atoms whose images lie 12.3 Å apart. There, at one mean-value k-point, away from Γ, VASP relaxed ten defect structures with PBEsol, and then, with r²SCAN, the best at each charge that the defect held. A relaxation stops, often at its first step in the second functional, once it is predicted to gain under 4 meV more in the first or 8 meV in the second, and that gain is counted. One that runs out of steps may have up to 50 meV left. The size correction (after Kumagai and Oba) uses a static permittivity of 9.8 to 12.6 by axis. Of three sites it is on the one that is lowest at a charge of −1, by 0.00 and 0.01 eV in PBEsol. Its other charges were started only there, and on another site its levels may differ.", "VASP then ran DD-RSH-CAM on two of the defect's structures and on the perfect cell, with the atoms held. Those are the states that were stable in r²SCAN or might become so, and the hybrid hasn't tested any other charge. The valence-band top is the perfect cell's highest level, moved by r²SCAN's step from its k-point to the true top, and the gap of 3.5 eV is DD-RSH-CAM's by our DFT code. DD-RSH-CAM's share of exact exchange falls from 100% at short range to 16% at long range, which is the inverse of the crystal's electronic permittivity, and is half way between at 0.4 Å.", "Its levels in DD-RSH-CAM aren't settled, since at a charge of 0 a carrier has a wide orbital, which in so small a cell gains up to 0.3 eV too much by exchange with itself.", "Counting from the valence-band top, the study from r²SCAN's energies, in HSE06's gap of 3.0 eV, has (0/−1) at 0.43 eV. That puts (0/−1) 2.60 eV below HSE06's conduction-band bottom. That study's energy at a charge of 0 isn't plain r²SCAN's, whose self-interaction tends to spread a carrier. The trapped hole's energy is taken from its orbital, as calculated in the same structure without that carrier.", "These further numbers aren't settled. By DD-RSH-CAM's own states, at 0 and −1, (0/−1) lies 0.50 eV above the valence-band top. The energy of so spread a hole depends on the cell. At its one k-point, the perfect crystal's highest filled level lies 0.20 eV below the valence-band top, and the hole gains up to 0.26 eV by exchange with itself.", "The remaining notes are on the crystal's structure and ground state.", "An estimate puts this formula's other structure higher. It rests on a stored DFT result in our DFT code's r²SCAN+rVV10, shifted by a fit to the scale of our DFT code's r²SCAN. Only the shift depends on a structure that a learned potential relaxed."]}, "run_times": {"this_property": ["Our DFT code, r²SCAN DFPT permittivity and Born charges with their ground state (56 atoms, 16 k-points, further k-points of its own for the field's response): 1.9 min on 16 vCPUs (AMD EPYC).", "Our DFT code, RPA@r²SCAN dielectric matrix at one q-point with its ground state (56 atoms, 1 k-point, 5,948 empty bands, 100 eV screening cutoff): 11 min on 16 vCPUs (AMD EPYC).", "Our DFT code, DD-RSH-CAM single point (56 atoms, 4 k-points): 12 min on 32 vCPUs (Intel Xeon).", "Our DFT code, DD-RSH-CAM's screened stand-in single point with band energies (56 atoms, 4 k-points, bands at 3 k-points): 15 min on 32 vCPUs (Intel Xeon).", "Our DFT code, r²SCAN single point (56 atoms, 2×2×2 k-mesh): 39 s on 4 vCPUs (AMD EPYC).", "Our DFT code, HSE06 single point with band energies (56 atoms, 4 k-points, bands at 3 k-points): 15 min on 32 vCPUs (AMD EPYC).", "Our DFT code, r²SCAN single point with band energies (56 atoms, 3×3×3 k-mesh, bands at 4 k-points): 35 s on 16 vCPUs (AMD EPYC).", "Our DFT code, r²SCAN DFPT Γ-point phonons, permittivity and Born charges with their ground state (56 atoms, 16 k-points, further k-points of its own for the field's response): 9.6 min on 16 vCPUs (AMD EPYC).", "pydefect, finite-size charge corrections, 18 runs: 2 to 3 s each on 4 vCPUs, summing to 41 s.", "Its runs, timed or not, include those on the perfect crystal, and the semilocal search for the defect's structures."]}}